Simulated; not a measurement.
{"formula": "MgV2O4", "space_group": "P1", "property": "magnetic ground state among collinear orders", "method": {"name": "r²SCAN+U (U = 1 eV on V)", "program": "dft", "known_error": "On oxides and halides with a U in our tests, it told rightly whether a magnet has a net moment or is an antiferromagnet in 158 of 184, missed measured ordered moments by 0.3 μB on average, and gave an order to 10 of 11 that really have none. Its competing phases and elements may have used any of our builds. Put on one zero, their energies agreed within 0.13 meV per atom in nine of ten, but about one magnetic run in fifty ended in another state."}, "notes": ["The moments are spins alone, and a site's is that within a sphere whose radius is about 0.4 of its atom's shortest bond.", "A label such as V4 counts that element's sites, in the structure's order.", "In our tests on oxides, the gap in r²SCAN with a U missed measured ones by 0.5 eV on average, and was about as often too wide as too narrow.", "With a U, an order of the d orbitals can distort a crystal far more than it really does."], "caution": "Some of these results are doubtful; see the notes after them.", "structure": {"cell": {"a": 5.936, "b": 5.938, "c": 14.663, "alpha": 89.62, "beta": 89.63, "gamma": 60.23}, "sites": [["Mg", "1a", 0, 0, 0], ["Mg", "1a", 0.0009, 0.9966, 0.6225], ["Mg", "1a", 0.3263, 0.3366, 0.3339], ["Mg", "1a", 0.3336, 0.3321, 0.7061], ["Mg", "1a", 0.6656, 0.6669, 0.0425], ["Mg", "1a", 0.9971, 0.0018, 0.3767], ["V", "1a", 0.0016, 0.4945, 0.4982], ["V", "1a", 0.1608, 0.1657, 0.1652], ["V", "1a", 0.1618, 0.674, 0.1643], ["V", "1a", 0.3332, 0.3332, 0.9561], ["V", "1a", 0.3358, 0.8324, 0.8313], ["V", "1a", 0.4983, 0.0007, 0.4984], ["V", "1a", 0.4982, 0.4945, 0.4976], ["V", "1a", 0.6632, 0.67, 0.2885], ["V", "1a", 0.669, 0.1668, 0.1649], ["V", "1a", 0.6689, 0.6633, 0.6643], ["V", "1a", 0.8309, 0.832, 0.8311], ["V", "1a", 0.8327, 0.334, 0.8311], ["O", "1a", 0.0133, 0.4995, 0.2447], ["O", "1a", 0.1546, 0.6839, 0.9096], ["O", "1a", 0.1663, 0.1513, 0.9108], ["O", "1a", 0.1697, 0.1847, 0.4213], ["O", "1a", 0.1769, 0.6449, 0.424], ["O", "1a", 0.3082, 0.8395, 0.0869], ["O", "1a", 0.3297, 0.331, 0.0865], ["O", "1a", 0.3377, 0.3183, 0.574], ["O", "1a", 0.3648, 0.8124, 0.5792], ["O", "1a", 0.4847, 0.0226, 0.2427], ["O", "1a", 0.4873, 0.4929, 0.2429], ["O", "1a", 0.5038, 0.5208, 0.7517], ["O", "1a", 0.515, 0.9752, 0.7546], ["O", "1a", 0.6377, 0.1805, 0.4215], ["O", "1a", 0.6605, 0.6755, 0.4189], ["O", "1a", 0.6738, 0.6602, 0.906], ["O", "1a", 0.6847, 0.1625, 0.9118], ["O", "1a", 0.8172, 0.3547, 0.5765], ["O", "1a", 0.8278, 0.8074, 0.5808], ["O", "1a", 0.8424, 0.8468, 0.0892], ["O", "1a", 0.846, 0.3083, 0.0886], ["O", "1a", 0.9719, 0.5054, 0.7505], ["O", "1a", 0.994, 0.0031, 0.7587], ["O", "1a", 0.9982, 0.006, 0.2416]], "relaxed_in": "r²SCAN+U (U = 1 eV on V)", "starting_structure": "a calculated one from the Materials Project"}, "values": {"magnetic_order": "ferrimagnetic", "kind_of_order_is_decided_in_this_method": true, "net_moment_μB_per_formula_unit": 1.33, "magnetisation_T": 0.21, "site_moments_μB": {"V4": 1.5, "V8": 1.5, "V10": -1.49, "V2": 1.52, "V3": -1.45, "V9": 1.51, "V7": 1.48, "V6": 1.52, "V1": -1.47, "V11": 1.52, "V12": -1.48, "V5": 1.51}, "list_of_orders": [{"order": "the ground state's order (spins opposed in 2/3 of the V–V pairs at 2.98 Å, 1/3 at 3.49 Å and 7/12 at 5.17 Å)", "energy_meV_per_magnetic_atom": -19.8}, {"order": "spins opposed in 5/8 of the V–V pairs at 2.98 Å, 1/3 at 3.49 Å and 5/8 at 5.17 Å", "energy_meV_per_magnetic_atom": -18.8}, {"order": "spins opposed in 7/12 of the V–V pairs at 2.98 Å, 1/3 at 3.49 Å and half at 5.17 Å", "energy_meV_per_magnetic_atom": -18.8}, {"order": "spins opposed in 7/12 of the V–V pairs at 2.98 Å, 1/3 at 3.49 Å and 46% at 5.17 Å", "energy_meV_per_magnetic_atom": -18.8}, {"order": "parallel spins", "energy_meV_per_magnetic_atom": 0}]}, "ground_state": {"method": "r²SCAN+U", "program": "dft", "energy_above_hull_meV_per_atom": 27}, "notes_on_the_results": {"notes": ["By their coarse meshes of k-points, the list's energies can be several meV off.", "The crystal's relaxation began in space group P3m1 with 42 atoms in the primitive cell, and didn't keep that symmetry.", "The crystal lies 27 meV per atom above another structure of this formula, one from the Materials Project in space group I4_1/a.", "Spins are opposed in all of the V2–V3 pairs at 2.92 Å and in none of the V6–V7 pairs at 2.93 Å.", "This is the lowest state found from 68 collinear starts. The list's distances and energies, per V, are from rougher runs with fewer k-points, on the structure to which parallel spins first relaxed. With the two compared states relaxed and with the full k-points, this state lies 21 meV per V below parallel spins. The list leaves out further states, from −18.1 up.", "Parallel spins gain 7.9 meV per V by a distortion that changes the crystal's symmetry, to which an opposed order led, and the comparison allows for that.", "The electrons with a U may settle in several states, and this is the lowest that a search found in this cell. The orbitals with a U have less symmetry than the starting structure, and the atoms were free to follow. A run that starts from free atoms' orbitals, with high parallel spins, ends instead in a metal. That lies 10 meV per atom above the lowest state that a search of the orbitals finds, with both on a starting guess that a learned potential had relaxed and DFT hadn't."]}}